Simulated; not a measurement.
{"molecule": "YH(NHMe)2", "what": "How hydridobis(methylamido)yttrium ionises, takes up an electron and breaks into ions, in the gas", "formula": "C2H9N2Y", "ligands": {"NHMe": "methylamido"}, "about": "Each species is calculated as one molecule in vacuum, in its lowest form found. Molecules are chosen to fill series, and some have never been made.", "series": ["The ions of MH(NHMe)2, in the gas", "The ions of YHX2, in the gas", "The ions of YH₃₋ₙ(NHMe)ₙ, in the gas", "Ions by the loss of H from MH(NHMe)2, in the gas", "Ions by the loss of H from YHX2, in the gas", "Ions by the loss of NHMe from MH(NHMe)2, in the gas", "Ions by the loss of X from YHX2, in the gas"], "method": {"program": "PySCF 2.15.1, with density fitting. Our own code converges most of its orbitals, by direct minimisation, moves the atoms, and does some of its sums in a faster order.", "structures": "Relaxed in ωB97X-D3(BJ) and def2-TZVP (def2-SVP on C and H past 12 atoms), with core potentials beyond Kr, and with diffuse s and p functions for an anion. Differences of its forces gave the harmonic vibrations. Hirshfeld's charges and spins rest on spherical, spin-restricted Hartree–Fock atoms in their ground configurations, with fractional fillings.", "search": "A neutral's shapes, conformers and spins were searched with the learned potential OrbMol-v2, and then with DFT. Each ion was relaxed in its likely spins, first in def2-SVP, from the neutral's structure, from forms that the potential proposed and, with up to 8 atoms, from stretched and bent ones. It's the lowest form that any start reached, even if its bonds changed. Other isomers weren't searched for, and may lie lower.", "energies": "Differences of single points on those structures, with all electrons and scalar relativity (X2C), in x2c-TZVPPall with diffuse s, p and d functions (on H, x2c-TZVPall with a diffuse s). Each electronic state is the lowest found in ωB97X-D3(BJ), and the other methods start from it. Open shells are unrestricted, and so is a singlet where that was found to lower it. The main method is ωB97M-V, whose VV10 term is added after convergence, and B2GP-PLYP is a double hybrid. Each species has the spin that is lowest in ωB97M-V, unless all three other functionals put another lower. PBE0, and r²SCAN more so, tend to spread a hole or an extra electron too widely, which makes such ions too stable. An anion counts only if it holds its electron, in ωB97M-V and at its own structure, since the energy of one that doesn't depends on the basis.", "CCSD(T)": "On BHandHLYP's determinant of the same state, in x2c-QZVPPall with diffuse s to f functions (on H, x2c-TZVPPall with diffuse s and p). The empty orbitals are cut to the natural ones with fillings over about 10⁻⁴, and MP2 adds the rest. The valence is correlated, with the outer core of groups 1 to 12 and the filled d shell of groups 13 and 14. It isn't extrapolated to a complete basis.", "shared_terms": "Every method's value includes the same spin–orbit shift, from two-component X2C with Boettger's screening, in a split-valence basis, with 30% exact and 70% non-collinear Slater exchange, whose spin part is scaled where a transition metal's spin would otherwise change. In tests that scaling itself lowered a state by up to 0.14 eV (2% of an ionisation energy), and which states had it isn't recorded. The shift can also miss much of a degenerate level's lowering, which matters most in small radicals of heavy metals. Adiabatic values and thresholds are for 0 K, with the same unscaled zero-point energies. Vertical ones have none. An affinity is positive where the anion lies below the neutral.", "neutrals_whose_search_was_refined_in_PBE0-D3(BJ)_in_dft": ["YH(NHMe)2", "Y(NHMe)2", "NHMe"]}, "checks_against_measurements": ["On 24 measured vertical ionisation energies of transition metals' compounds (d⁰ and d¹⁰ halides and oxides, metallocenes and two carbonyls), ωB97M-V is off by a mean of 0.22 eV (2.3%), which passes the limit of 5% that was set beforehand, as do its trends. It had no case like this one, so this counts as unchecked.", "On 23 measured adiabatic ionisation energies of transition metals' compounds (small oxides, carbonyls, Cp compounds and three monofluorides), ωB97M-V is off by a mean of 0.22 eV (2.9%), which passes the limit of 5% that was set beforehand, as do its trends. It had no case like this one, so this counts as unchecked.", "On 36 measured adiabatic electron affinities of transition metals' compounds (mostly oxides and carbonyls, with only two halides), ωB97M-V is off by a mean of 0.20 eV (9.8%), which passes the limit of 12% that was set beforehand, as do its trends. It had no case like this one, so this counts as unchecked.", "On 14 measured vertical detachment energies (two thirds of them of metal halides' closed-shell anions), ωB97M-V is off by a mean of 0.13 eV (2.7%), but that is too few to judge. It gave no value for 1 more. Its mean signed error is -2.0%, and its largest is 0.22 eV. Its differences between related molecules are 17% off, and 5 of the 5 that are clearly not zero have the right sign. The other methods' mean errors are PBE0-D3(BJ) 11.1% on 14, r²SCAN-D4 15.0% on 14, B2GP-PLYP-D3(BJ) 5.4% on 14, CCSD(T) 1.2% on 14.", "On 16 measured thresholds of dissociative ionisation (of halomethanes, three hydrides and three carbonyls), ωB97M-V is off by a mean of 0.25 eV (2.1%), which passes the limit of 3% that was set beforehand, as do its trends. It had no case like this one, so this counts as unchecked.", "Vertical affinities and the other thresholds have no check of their own."], "check_of_the_search": "120 of these molecules, of up to 25 atoms, were drawn at random and calculated again from other starts, with twice the search. Of 63 main-group ones, 59 kept their ionisation energies and adiabatic affinity within 0.05 eV (about 0.5% of an ionisation energy), and in 1 a value changed by over 0.2 eV or only one search found the ion. Of 57 with a transition metal, 54 kept their ionisation energies and adiabatic affinity within 0.05 eV (about 0.5% of an ionisation energy), and in none a value changed by over 0.2 eV or only one search found the ion.", "check_in_a_second_code": "Psi4 1.11 repeated ωB97M-V's single points for 56 small molecules drawn at random, from its own first guess and with no search for the electronic state. Of 99 adiabatic ionisation energies and affinities, 88 agree within 0.02 eV (about 0.2% of an ionisation energy, or 1% of an affinity), and 9 differ by over 0.1 eV. In 8 of those Psi4's total energies are the higher, as they would be if it stopped in a higher state. The median difference is 0.3 meV. ", "ionisation": {"vertical_ionisation_energy": {"eV": {"ωB97M-V": 8.33, "PBE0-D3(BJ)": 7.84, "r²SCAN-D4": 7.59, "B2GP-PLYP-D3(BJ)": 8.31, "CCSD(T)": 8.37}, "agreement": "They agree on its sign, and span 0.78 eV (9% of ωB97M-V's).", "of_which_eV": {"spin–orbit": 0.0}}, "adiabatic_ionisation_energy": {"eV": {"ωB97M-V": 7.66, "PBE0-D3(BJ)": 7.47, "r²SCAN-D4": 7.32, "B2GP-PLYP-D3(BJ)": 7.65, "CCSD(T)": 7.73}, "agreement": "They agree on its sign, and span 0.41 eV (5% of ωB97M-V's).", "of_which_eV": {"zero-point": -0.01, "spin–orbit": 0.0}}, "the_ion's_relaxation_from_the_neutral's_structure_in_ωB97M-V_eV": -0.65, "the_orbital_that_is_emptied_in_ωB97M-V": {"percent_on": {"N 2p": 79, "H 1s": 10, "Y 4d": 6}, "rms_radius_Å": 1.7, "without_that_electron_it_is_a": "doublet"}}, "attachment": {"adiabatic_electron_affinity": {"eV": {"ωB97M-V": 0.29, "PBE0-D3(BJ)": 0.45, "r²SCAN-D4": 0.48, "B2GP-PLYP-D3(BJ)": 0.4, "CCSD(T)": 0.48}, "agreement": "They agree on its sign, and span 0.19 eV (66% of ωB97M-V's).", "of_which_eV": {"zero-point": 0.06, "spin–orbit": 0.0}}, "anion's_vertical_detachment_energy": {"eV": {"ωB97M-V": 0.56, "PBE0-D3(BJ)": 0.72, "r²SCAN-D4": 0.73, "B2GP-PLYP-D3(BJ)": 0.67, "CCSD(T)": 0.74}, "agreement": "They agree on its sign, and span 0.18 eV (32% of ωB97M-V's).", "of_which_eV": {"spin–orbit": 0.0}}, "the_extra_electron's_orbital_in_the_relaxed_anion_in_ωB97M-V": {"percent_on": {"Y 5s": 36, "Y 4d": 19, "beyond the free atoms' filled and partly filled shells": 38}, "rms_radius_Å": 2.8, "without_that_electron_it_is_a": "singlet"}, "notes": ["At the neutral's structure, YH(NHMe)2⁻ isn't bound in these calculations, so no vertical affinity is given."]}, "breaking": {"a_threshold_is": "The least energy that an electron has to bring, for two parts at rest in their lowest forms. An ion can appear later than that, since no barrier or rate of breaking is calculated, and attachment happens only at the molecule's resonances, which aren't calculated either. A negative threshold means that the step gives out energy. To break a bond into neutrals or an ion pair, an electron usually has to excite the molecule first, which can take several eV more than the energy given. Only the breaks that are listed were calculated, and another, such as one within a ligand or the loss of H2 or HX, may need less.", "breaks": [{"parts": [{"species": "Y(NHMe)2", "name": "bis(methylamido)yttrium", "spins": {"Y(NHMe)2": "doublet", "Y(NHMe)2⁺": "singlet", "Y(NHMe)2⁻": "singlet"}, "in_ωB97M-V_eV": {"adiabatic ionisation energy": 5.21, "adiabatic electron affinity": 0.76}}, {"species": "H", "name": "hydrogen atom", "spins": {"H": "doublet", "H⁺": "singlet", "H⁻": "singlet"}, "in_ωB97M-V_eV": {"adiabatic ionisation energy": 13.45, "adiabatic electron affinity": 0.76}}], "thresholds": [{"bond dissociation energy at 0 K": "YH(NHMe)2 → Y(NHMe)2 + H", "eV": {"ωB97M-V": 3.14, "PBE0-D3(BJ)": 2.89, "r²SCAN-D4": 2.95, "B2GP-PLYP-D3(BJ)": 2.93, "CCSD(T)": 3.01}, "agreement": "They agree on its sign, and span 0.25 eV (8% of ωB97M-V's).", "of_which_eV": {"zero-point": -0.14, "spin–orbit": 0.0}}, {"dissociative ionisation": "e⁻ + YH(NHMe)2 → Y(NHMe)2⁺ + H + 2 e⁻", "eV": {"ωB97M-V": 8.34, "PBE0-D3(BJ)": 8.16, "r²SCAN-D4": 8.16, "B2GP-PLYP-D3(BJ)": 8.23, "CCSD(T)": 8.37}, "agreement": "They agree on its sign, and span 0.21 eV (3% of ωB97M-V's).", "of_which_eV": {"zero-point": -0.12, "spin–orbit": 0.0}, "dissociation_energy_of_YH(NHMe)2⁺_into_these_in_ωB97M-V_eV": 0.68}, {"dissociative ionisation": "e⁻ + YH(NHMe)2 → Y(NHMe)2 + H⁺ + 2 e⁻", "eV": {"ωB97M-V": 16.59, "PBE0-D3(BJ)": 16.52, "r²SCAN-D4": 16.56, "B2GP-PLYP-D3(BJ)": 16.51, "CCSD(T)": 16.61}, "agreement": "They agree on its sign, and span 0.10 eV (1% of ωB97M-V's).", "of_which_eV": {"zero-point": -0.14, "spin–orbit": 0.0}, "dissociation_energy_of_YH(NHMe)2⁺_into_these_in_ωB97M-V_eV": 8.93}, {"dissociative attachment": "e⁻ + YH(NHMe)2 → Y(NHMe)2⁻ + H", "eV": {"ωB97M-V": 2.38, "PBE0-D3(BJ)": 2.22, "r²SCAN-D4": 2.35, "B2GP-PLYP-D3(BJ)": 2.2, "CCSD(T)": 2.1}, "agreement": "They agree on its sign, and span 0.28 eV (12% of ωB97M-V's).", "of_which_eV": {"zero-point": -0.18, "spin–orbit": 0.0}, "dissociation_energy_of_YH(NHMe)2⁻_into_these_in_ωB97M-V_eV": 2.66}, {"dissociative attachment": "e⁻ + YH(NHMe)2 → Y(NHMe)2 + H⁻", "eV": {"ωB97M-V": 2.38, "PBE0-D3(BJ)": 2.3, "r²SCAN-D4": 2.27, "B2GP-PLYP-D3(BJ)": 2.43, "CCSD(T)": 2.29}, "agreement": "They agree on its sign, and span 0.16 eV (7% of ωB97M-V's).", "of_which_eV": {"zero-point": -0.14, "spin–orbit": 0.0}, "dissociation_energy_of_YH(NHMe)2⁻_into_these_in_ωB97M-V_eV": 2.66}, {"ion pair": "e⁻ + YH(NHMe)2 → Y(NHMe)2⁺ + H⁻ + e⁻", "eV": {"ωB97M-V": 7.58, "PBE0-D3(BJ)": 7.57, "r²SCAN-D4": 7.48, "B2GP-PLYP-D3(BJ)": 7.72, "CCSD(T)": 7.65}, "agreement": "They agree on its sign, and span 0.24 eV (3% of ωB97M-V's).", "of_which_eV": {"zero-point": -0.12, "spin–orbit": 0.0}}]}, {"parts": [{"species": "YH(NHMe)", "name": "hydrido(methylamido)yttrium", "spins": {"YH(NHMe)": "doublet", "YH(NHMe)⁺": "singlet", "YH(NHMe)⁻": "singlet"}, "in_ωB97M-V_eV": {"adiabatic ionisation energy": 5.58, "adiabatic electron affinity": 0.77}}, {"species": "NHMe", "name": "methylaminyl radical", "spins": {"NHMe": "doublet", "NHMe⁺": "singlet", "NHMe⁻": "singlet"}, "in_ωB97M-V_eV": {"adiabatic ionisation energy, to NHMe⁺ (rearranged)": 5.94, "adiabatic electron affinity": 0.39}, "notes": ["NHMe⁺ has 1 stretched or broken C–H bond (2.00 Å) and 1 new N–H contact at a bonding distance (1.02 Å).", "In the search's def2-SVP, the lowest form with the neutral's bonds is a triplet 3.9 eV higher, which may not be a minimum."]}], "thresholds": [{"bond dissociation energy at 0 K": "YH(NHMe)2 → YH(NHMe) + NHMe", "eV": {"ωB97M-V": 3.96, "PBE0-D3(BJ)": 3.77, "r²SCAN-D4": 3.72, "B2GP-PLYP-D3(BJ)": 3.92, "CCSD(T)": 3.98}, "agreement": "They agree on its sign, and span 0.26 eV (7% of ωB97M-V's).", "of_which_eV": {"zero-point": -0.12, "spin–orbit": 0.0}}, {"dissociative ionisation": "e⁻ + YH(NHMe)2 → YH(NHMe)⁺ + NHMe + 2 e⁻", "eV": {"ωB97M-V": 9.55, "PBE0-D3(BJ)": 9.4, "r²SCAN-D4": 9.32, "B2GP-PLYP-D3(BJ)": 9.56, "CCSD(T)": 9.66}, "agreement": "They agree on its sign, and span 0.34 eV (4% of ωB97M-V's).", "of_which_eV": {"zero-point": -0.09, "spin–orbit": 0.0}, "dissociation_energy_of_YH(NHMe)2⁺_into_these_in_ωB97M-V_eV": 1.89}, {"dissociative ionisation": "e⁻ + YH(NHMe)2 → YH(NHMe) + NHMe⁺ (rearranged) + 2 e⁻", "eV": {"ωB97M-V": 9.91, "PBE0-D3(BJ)": 9.86, "r²SCAN-D4": 9.91, "B2GP-PLYP-D3(BJ)": 9.87, "CCSD(T)": 9.93}, "agreement": "They agree on its sign, and span 0.07 eV (1% of ωB97M-V's).", "of_which_eV": {"zero-point": 0.02, "spin–orbit": 0.0}, "dissociation_energy_of_YH(NHMe)2⁺_into_these_in_ωB97M-V_eV": 2.25}, {"dissociative attachment": "e⁻ + YH(NHMe)2 → YH(NHMe)⁻ + NHMe", "eV": {"ωB97M-V": 3.2, "PBE0-D3(BJ)": 3.07, "r²SCAN-D4": 3.09, "B2GP-PLYP-D3(BJ)": 3.16, "CCSD(T)": 3.0}, "agreement": "They agree on its sign, and span 0.20 eV (6% of ωB97M-V's).", "of_which_eV": {"zero-point": -0.17, "spin–orbit": 0.0}, "dissociation_energy_of_YH(NHMe)2⁻_into_these_in_ωB97M-V_eV": 3.48}, {"dissociative attachment": "e⁻ + YH(NHMe)2 → YH(NHMe) + NHMe⁻", "eV": {"ωB97M-V": 3.58, "PBE0-D3(BJ)": 3.49, "r²SCAN-D4": 3.47, "B2GP-PLYP-D3(BJ)": 3.56, "CCSD(T)": 3.54}, "agreement": "They agree on its sign, and span 0.11 eV (3% of ωB97M-V's).", "of_which_eV": {"zero-point": -0.18, "spin–orbit": 0.0}, "dissociation_energy_of_YH(NHMe)2⁻_into_these_in_ωB97M-V_eV": 3.86}, {"ion pair": "e⁻ + YH(NHMe)2 → YH(NHMe)⁻ + NHMe⁺ (rearranged) + e⁻", "eV": {"ωB97M-V": 9.14, "PBE0-D3(BJ)": 9.16, "r²SCAN-D4": 9.29, "B2GP-PLYP-D3(BJ)": 9.12, "CCSD(T)": 8.96}, "agreement": "They agree on its sign, and span 0.33 eV (4% of ωB97M-V's).", "of_which_eV": {"zero-point": -0.02, "spin–orbit": 0.0}}]}], "notes": ["In ωB97M-V the lowest dissociative ionisation here is e⁻ + YH(NHMe)2 → Y(NHMe)2⁺ + H + 2 e⁻, at 8.34 eV. It's the lowest in the other methods too.", "In ωB97M-V the lowest dissociative attachment here is e⁻ + YH(NHMe)2 → Y(NHMe)2⁻ + H, at 2.38 eV. Another is lower in r²SCAN-D4."]}, "structures": [{"species": "YH(NHMe)2", "spin": "singlet", "in_ωB97X-D3(BJ)": {"parts": [{"part": "Y", "count": 1, "Hirshfeld_charge_e": 0.79}, {"part": "H", "count": 1, "distances_Å": {"Y–H": 2.038}, "Hirshfeld_charge_e": -0.29}, {"part": "NHMe", "count": 2, "distances_Å": {"Y–N": 2.131}, "Hirshfeld_charge_e": -0.25}], "angles_degrees": {"H–Y–N": [119], "N–Y–N": [122]}, "zero_point_energy_eV": 3.02, "atoms_Å": "Y 0.000 0.000 0.000; H -0.297 1.992 -0.316; C -2.262 -0.177 2.003; N -1.257 -1.030 1.377; H -2.167 0.860 1.616; H -3.302 -0.488 1.787; H -2.157 -0.103 3.102; H -1.330 -1.981 1.714; C 2.317 -0.122 -1.948; N 1.562 -0.994 -1.054; H 1.908 0.910 -1.900; H 2.259 -0.423 -3.012; H 3.388 -0.038 -1.683; H 1.918 -1.940 -1.087"}}, {"species": "YH(NHMe)2⁺", "spin": "doublet", "⟨S²⟩_in_ωB97M-V": 0.76, "starts_relaxed": {"by the learned potential": 26, "by DFT": 3}, "in_ωB97X-D3(BJ)": {"parts": [{"part": "Y", "count": 1, "Hirshfeld_charge_e": 1.0, "Hirshfeld_spin": 0.01}, {"part": "H", "count": 1, "distances_Å": {"Y–H": 1.951}, "Hirshfeld_charge_e": -0.24, "Hirshfeld_spin": 0.0}, {"part": "NHMe", "count": 1, "distances_Å": {"Y–N": 2.054}, "Hirshfeld_charge_e": -0.1, "Hirshfeld_spin": 0.05}, {"part": "NHMe", "count": 1, "distances_Å": {"Y–N": 2.374}, "Hirshfeld_charge_e": 0.34, "Hirshfeld_spin": 0.93}], "angles_degrees": {"H–Y–N": [100, 116], "N–Y–N": [98]}, "zero_point_energy_eV": 3.008, "atoms_Å": "Y 0.000 0.000 0.000; H -0.089 1.913 -0.374; C -2.838 0.017 -0.223; N -1.797 -0.995 -0.021; H -2.377 1.028 -0.299; H -3.403 -0.131 -1.158; H -3.551 0.068 0.617; H -2.182 -1.927 0.061; C 0.603 0.020 -3.216; N 0.852 -0.803 -2.066; H 0.138 0.976 -2.933; H -0.044 -0.522 -3.934; H 1.553 0.216 -3.751; H 1.274 -1.691 -2.344"}}, {"species": "YH(NHMe)2⁻", "spin": "doublet", "⟨S²⟩_in_ωB97M-V": 0.75, "starts_relaxed": {"by the learned potential": 26, "by DFT": 3}, "in_ωB97X-D3(BJ)": {"parts": [{"part": "Y", "count": 1, "Hirshfeld_charge_e": 0.07, "Hirshfeld_spin": 0.92}, {"part": "H", "count": 1, "distances_Å": {"Y–H": 2.073}, "Hirshfeld_charge_e": -0.31, "Hirshfeld_spin": 0.02}, {"part": "NHMe", "count": 2, "distances_Å": {"Y–N": 2.176}, "Hirshfeld_charge_e": -0.37, "Hirshfeld_spin": 0.03}], "angles_degrees": {"H–Y–N": [106, 112], "N–Y–N": [104]}, "zero_point_energy_eV": 2.959, "atoms_Å": "Y 0.000 0.000 0.000; H 0.311 -1.200 1.662; C 1.321 2.938 -0.449; N 0.827 1.951 0.492; H 1.181 2.569 -1.482; H 0.791 3.913 -0.397; H 2.406 3.156 -0.343; H 0.949 2.276 1.445; C 2.504 -0.235 -2.106; N 1.172 -0.654 -1.715; H 2.899 0.483 -1.366; H 3.240 -1.067 -2.155; H 2.542 0.281 -3.091; H 0.797 -1.311 -2.393"}}], "run_times": ["ωB97X-D3(BJ) relaxations of a neutral species, with its vibrations, and its single points in four functionals and with spin–orbit coupling, and its ions at that structure, its Hartree–Fock orbitals and its dipole in small fields, in PySCF, 2 runs (13 to 14 atoms): 605 to 675 s each on 8 vCPUs (AMD EPYC).", "CCSD(T) in a quadruple-zeta basis, in PySCF, 11 runs (13 to 14 atoms): 163 to 2,099 s each on 16 vCPUs (AMD EPYC, Intel Xeon).", "search over the ions' shapes, conformers and spins, with the learned potential OrbMol-v2, 4 runs (6 to 14 atoms): 35 to 66 s each on 4 vCPUs (AMD EPYC).", "ωB97X-D3(BJ) relaxations of a cation, with its vibrations, and its single points in four functionals and with spin–orbit coupling, in PySCF, 2 runs (13 to 14 atoms): 389 to 642 s each on 8 vCPUs (AMD EPYC, Intel Xeon).", "ωB97X-D3(BJ) relaxations of an anion, with its vibrations, and its single points in four functionals and with spin–orbit coupling, in PySCF, 2 runs (13 to 14 atoms): 680 to 781 s each on 8 vCPUs (AMD EPYC).", "ωB97X-D3(BJ) relaxations of a neutral species, with its vibrations, and its single points in four functionals and with spin–orbit coupling, and its ions at that structure, its Hartree–Fock orbitals and its dipole in small fields, in PySCF, 3 runs (1 to 8 atoms): 6 to 664 s each on 4 vCPUs (AMD EPYC).", "CCSD(T) in a quadruple-zeta basis, in PySCF, 6 runs (1 to 6 atoms): 4 to 38 s each on 4 vCPUs (AMD EPYC).", "ωB97X-D3(BJ) relaxations of a cation, with its vibrations, and its single points in four functionals and with spin–orbit coupling, in PySCF, 3 runs (1 to 8 atoms): 4 to 611 s each on 4 vCPUs (AMD EPYC).", "ωB97X-D3(BJ) relaxations of an anion, with its vibrations, and its single points in four functionals and with spin–orbit coupling, in PySCF, 3 runs (1 to 8 atoms): 4 to 715 s each on 4 vCPUs (AMD EPYC).", "search over shapes, conformers and spins, with the learned potential OrbMol-v2 (8 atoms): 18 s on 4 vCPUs (AMD EPYC).", "CCSD(T) in a quadruple-zeta basis, in PySCF, 3 runs (8 atoms): 45 to 317 s each on 8 vCPUs (AMD EPYC, Intel Xeon)."]}